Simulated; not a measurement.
{"compound": "Hf(C14H25N2)2(NMe2)2", "formula": "C32H62HfN6", "g_per_mol": 709.4, "ligands_with_charges_guessed_from_their_bond_lengths": {"C14H25N2": "CC(=NC1CCCCC1)[N-]C1CCCCC1, bound by 2 N in the start", "NMe2": "C[N-]C, bound by 1 N in the start"}, "crystal": "This packing is hypothetical. The start is the measured structure of Zr(C14H25N2)2(NMe2)2 (at 293 K, Sun et al., 2009, doi:10.1021/om900162b; COD 4069376), with its Zr replaced by Hf. A real crystal of the compound, if there is one, may pack or join in another way, which would probably make it less volatile. As it's used here, it's in P2_1/c and is made of molecules, with 4 C32H62HfN6 in a primitive cell.", "method": "Plane-wave PAW DFT in VASP 6.6.1, at 520 eV, without spin–orbit coupling. rev-vdW-DF2 relaxed the crystal, with its cell and in its starting symmetry unless a mode at Γ proved clearly unstable, and the free molecule. r²SCAN-D4, r²SCAN+rVV10 and, in all but the dearest crystals, PBE0-D4 are single points on those structures. The compound is taken to stay this crystal and to evaporate whole: melting, other crystal forms, the loss of a ligand and decomposition weren't calculated, so a value doesn't show that it can be sublimed. Each molecule is in a cube that keeps it over 9 Å from its images, with a dipole correction. The crystal's k-mesh is 2×2×1 for its energies, in a primitive cell of 10.3×10.4×31.8 Å, and repeats over at least 10.5 Å for its relaxation. PBE0's exact exchange is cut off at 7 Å in both phases. No larger or smaller molecule was tried in the vapour. Its vibrations weren't calculated, so it has no vapour pressure, and the crystal's stability is untested.", "known_errors": ["In a check against measurements, rev-vdW-DF2 met our marks for enthalpies and temperatures, but missed our mark for changes between like compounds. They're mostly halides, carbonyls, cyclopentadienyls and β-diketonates, with no amide or alkoxide. Some vibrations, single points and gases' shapes were redone after its first scores.", "On 69 measured crystals the enthalpy's mean error was 13% in rev-vdW-DF2, 13% in r²SCAN-D4, 19% in r²SCAN+rVV10 and 11% in PBE0-D4, with biases of +8%, +3%, +17% and +3%. Part of that is the measurements', as two of one compound differ by 13% on average, in the 39 that have several. In rev-vdW-DF2 the change between 92 like pairs was off by 14 kJ/mol (81% of its mean size), with the right sign in 40 of the 53 changes of 10 kJ/mol or more.", "On 29, the kelvins at which a measured pressure is reached were off by 8%, 12%, 8% and 12%, in that order of methods, and the pressures by a mean 1.0, 1.6, 1.0 and 1.7 powers of ten. For the 16 metal-organics, hypothetical packings included, log10 of the calculated pressure over the measured one averaged +1.2, +1.9, +0.1 and +2.4, and 9 M(acac)3's entropies of sublimation were 12 to 20% too high, which r²SCAN+rVV10's high enthalpies offset.", "Hypothetical packings were off by 24% in 25 enthalpies and 15% in 6 temperatures, in rev-vdW-DF2. The worst temperature, ZrBr4's, was off by -44%.", "A second DFT program, our DFT code, repeated 44 early crystals' static energies on the same structures. It differed by a mean 1.5% in r²SCAN+rVV10, but was always lower in rev-vdW-DF2: by 4 to 7% for compounds with carbon, and by up to 18% for halides.", "In small crystals, 680 eV (six tested) or finer grids (five) moved the static energies by 0.6% at most. Another 3 Å on the least vacuum and the mesh's least repeat (eleven) moved them by up to 0.3%, or 2% in SbI3. A larger cell for the vibrations moved six crystals' entropies by up to 1.6%, and their lowest optical modes by up to 7%, but in 39 whose first cell had forces of over 0.04 eV/Å it moved the entropy by up to 6%, and in 17 of those a low mode by 10 to 58%. ", "For a random 30 early molecules of over 35 atoms, a longer search of the gas's shapes, from another seed, gained at most 0.6 kJ/mol (0.3% of the static energy). "], "spin": {"net_unpaired_electrons": "0", "about": "No other spin of the crystal's own molecule was calculated."}, "sublimation": [{"change": "Hf(C14H25N2)2(NMe2)2, crystal → Hf(C14H25N2)2(NMe2)2, gas", "static_energy_kJ_per_mol": {"rev-vdW-DF2": 182.8, "r²SCAN-D4": 155.2, "r²SCAN+rVV10": 188.3, "PBE0-D4": 143.2, "range": "45.1 kJ/mol, 27% of their mean size"}, "enthalpy_at_298_K_kJ_per_mol_guessed_as_2RT_less": {"rev-vdW-DF2": 177.9, "r²SCAN-D4": 150.2, "r²SCAN+rVV10": 183.4, "PBE0-D4": 138.2, "range": "45.2 kJ/mol, 28% of their mean size"}}], "parts_of_the_first_static_energy_kJ_per_mol": {"parting_the_rigid_molecules_in_rev-vdW-DF2": 192.1, "their_relaxing_in_the_gas_in_rev-vdW-DF2": -9.3, "the_D4_term_of_r²SCAN-D4": 115.7, "the_D4_term_of_PBE0-D4": 178.2}, "in_rev-vdW-DF2": {"mean_bonds_Å": {"relaxed_crystal": {"Hf–N": 2.204}, "gas": {"Hf–N": 2.206}}, "crystal": {"density_g_per_cm3": 1.419, "short_contacts_between_molecules_Å": {"H···H": 2.0, "C···H": 2.81, "C···C": 3.68}, "space_group": "P2_1/c", "hall_symbol": "-P 2ybc", "cell_Å_and_degrees": [10.335, 31.806, 10.355, 90.0, 102.678, 90.0], "fractional_sites": "Hf 0.6032 0.6397 0.9151; N 0.5413 0.6339 0.0931; N 0.7158 0.6929 0.9748; N 0.5412 0.5712 0.8583; N 0.7519 0.5882 0.9444; N 0.4370 0.6666 0.7663; N 0.6121 0.6433 0.6931; C 0.5156 0.5950 0.1566; C 0.5214 0.6693 0.1753; C 0.7980 0.7011 0.1050; C 0.7203 0.7282 0.8865; C 0.7062 0.5119 0.8925; C 0.4200 0.6680 0.5190; C 0.1808 0.5314 0.5955; C 0.1230 0.5962 0.2326; C 0.1395 0.7525 0.8465; C 0.9637 0.6256 0.5427; C 0.1795 0.5409 0.7401; C 0.3099 0.5099 0.5825; C 0.0211 0.5629 0.2494; C 0.1238 0.6025 0.0860; C 0.1250 0.7053 0.8688; C 0.1980 0.7605 0.7250; C 0.8933 0.6681 0.5212; C 0.8623 0.5897 0.5250; C 0.3011 0.5667 0.8051; C 0.4308 0.5360 0.6485; C 0.8842 0.5745 0.1678; C 0.9855 0.6125 0.0019; C 0.2571 0.6823 0.8793; C 0.3284 0.7366 0.7340; C 0.7971 0.6730 0.6133; C 0.7669 0.5946 0.6181; C 0.4308 0.5449 0.7946; C 0.8847 0.5789 0.0199; C 0.3121 0.6891 0.7552; C 0.6953 0.6371 0.5985; C 0.6648 0.5573 0.8985; C 0.4912 0.6595 0.6602; H 0.5847 0.5911 0.2549; H 0.5275 0.5676 0.0953; H 0.4134 0.5942 0.1750; H 0.4186 0.6699 0.1919; H 0.5389 0.6994 0.1292; H 0.5892 0.6680 0.2751; H 0.9031 0.7072 0.1007; H 0.7966 0.6741 0.1716; H 0.7641 0.7292 0.1522; H 0.6801 0.7574 0.9222; H 0.6613 0.7217 0.7865; H 0.8234 0.7355 0.8777; H 0.7611 0.5008 0.9899; H 0.7731 0.5088 0.8234; H 0.6208 0.4911 0.8590; H 0.3145 0.6748 0.5109; H 0.4649 0.6949 0.4775; H 0.4280 0.6406 0.4562; H 0.1710 0.5614 0.5399; H 0.0950 0.5118 0.5499; H 0.2232 0.5875 0.2888; H 0.0975 0.6264 0.2745; H 0.2058 0.7662 0.9350; H 0.0427 0.7685 0.8351; H 0.0265 0.6244 0.6443; H 0.0312 0.6218 0.4743; H 0.1785 0.5109 0.7940; H 0.0876 0.5577 0.7471; H 0.3163 0.4784 0.6292; H 0.3099 0.5047 0.4769; H 0.0179 0.5590 0.3543; H 0.0510 0.5320 0.2158; H 0.1940 0.6277 0.0751; H 0.1611 0.5734 0.0480; H 0.0509 0.6922 0.7851; H 0.0862 0.6997 0.9584; H 0.2135 0.7945 0.7125; H 0.1254 0.7502 0.6354; H 0.9658 0.6942 0.5370; H 0.8380 0.6705 0.4168; H 0.9126 0.5589 0.5416; H 0.8052 0.5896 0.4210; H 0.3029 0.5729 0.9103; H 0.2981 0.5976 0.7560; H 0.5235 0.5199 0.6411; H 0.4306 0.5666 0.5973; H 0.8518 0.6049 0.2020; H 0.8085 0.5513 0.1803; H 0.9890 0.6148 0.8962; H 0.9509 0.6433 0.0300; H 0.3307 0.6941 0.9660; H 0.2461 0.6484 0.8950; H 0.3675 0.7420 0.6443; H 0.4050 0.7483 0.8185; H 0.8522 0.6734 0.7178; H 0.7440 0.7032 0.5956; H 0.6929 0.5690 0.6024; H 0.8218 0.5924 0.7223; H 0.4339 0.5140 0.8462; H 0.9197 0.5485 0.9863; H 0.2361 0.6769 0.6700; H 0.6355 0.6378 0.4954"}, "gas": {"Hf(C14H25N2)2(NMe2)2": {"search": "The learned potential OrbMol-v2 relaxed 40 shaken starts, with any groups turned, and no other isomer tried. DFT relaxed the shape that it has in the crystal's start, and the potential's lowest. The second ended lower, by 3.1 kJ/mol.", "ligand_atoms_at_bonding_distance": "Hf has 6 N", "dipole_D": 2.52, "structure_Å": "Hf -0.643 0.012 0.015; N -2.105 -0.651 -1.299; N -2.014 0.730 1.396; N 1.069 -1.243 -0.972; N 0.028 -1.892 0.893; N 0.058 1.890 -0.895; N 1.161 1.200 0.919; C -2.012 -1.849 -2.115; C -3.365 0.025 -1.554; C -3.286 0.103 1.712; C -1.837 1.924 2.207; C 1.746 -3.470 -0.010; C 1.877 3.400 -0.076; C 3.129 -0.222 -4.614; C -2.358 -3.763 3.941; C -2.396 3.855 -3.829; C 3.350 0.097 4.460; C 2.429 -1.582 -4.533; C 3.787 0.128 -3.277; C -2.099 -4.546 2.651; C -1.108 -2.989 4.368; C -1.197 3.034 -4.313; C -2.046 4.626 -2.552; C 2.701 1.483 4.411; C 3.931 -0.278 3.093; C 1.417 -1.622 -3.384; C 2.770 0.100 -2.133; C -1.615 -3.617 1.533; C -0.618 -2.059 3.254; C -0.692 2.084 -3.223; C -1.545 3.678 -1.458; C 1.638 1.563 3.312; C 2.862 -0.208 2.000; C 2.060 -1.261 -2.034; C -0.365 -2.818 1.944; C -0.348 2.832 -1.927; C 2.201 1.178 1.933; C 0.948 -2.190 -0.050; C 1.033 2.152 0.003; H -2.860 -2.539 -1.910; H -1.077 -2.391 -1.916; H -2.044 -1.616 -3.203; H -4.234 -0.632 -1.335; H -3.461 0.328 -2.621; H -3.458 0.931 -0.936; H -3.343 -0.197 2.783; H -3.443 -0.798 1.100; H -4.139 0.793 1.534; H -2.666 2.645 2.041; H -0.892 2.429 1.963; H -1.826 1.690 3.295; H 2.497 -3.426 0.797; H 2.267 -3.659 -0.955; H 1.090 -4.327 0.199; H 2.587 3.328 -0.918; H 1.246 4.282 -0.254; H 2.450 3.568 0.843; H 2.383 0.556 -4.866; H 3.875 -0.220 -5.425; H -2.683 -4.444 4.746; H -3.187 -3.050 3.773; H -3.242 3.174 -3.620; H -2.732 4.549 -4.618; H 2.588 -0.652 4.748; H 4.134 0.065 5.235; H 3.192 -2.370 -4.378; H 1.928 -1.817 -5.487; H 4.597 -0.598 -3.071; H 4.266 1.121 -3.330; H -3.009 -5.081 2.332; H -1.331 -5.319 2.845; H -1.307 -2.407 5.283; H -0.307 -3.710 4.624; H -0.383 3.724 -4.607; H -1.462 2.460 -5.217; H -2.918 5.195 -2.191; H -1.258 5.369 -2.783; H 2.255 1.736 5.388; H 3.485 2.241 4.219; H 4.373 -1.288 3.125; H 4.757 0.417 2.849; H 0.952 -2.621 -3.311; H 0.596 -0.907 -3.576; H 3.255 0.328 -1.168; H 2.001 0.876 -2.293; H -2.410 -2.893 1.273; H -1.400 -4.187 0.612; H 0.309 -1.545 3.559; H -1.364 -1.268 3.060; H -1.458 1.323 -2.993; H 0.200 1.535 -3.571; H -1.264 4.238 -0.548; H -2.354 2.985 -1.160; H 0.799 0.880 3.542; H 1.209 2.579 3.260; H 3.291 -0.454 1.013; H 2.072 -0.955 2.196; H 2.848 -2.013 -1.824; H 0.452 -3.542 2.144; H 0.486 3.524 -2.166; H 3.007 1.900 1.685"}}}, "run_times": ["r²SCAN single point on a molecule, to choose its spin, in VASP (101 atoms): 127 s on 32 vCPUs (Intel Xeon).", "rev-vdW-DF2 relaxation of a crystal and its cell in VASP, 2 runs (404 atoms): 5,528 to 10,956 s each on 32 vCPUs (AMD EPYC, Intel Xeon).", "single points on a crystal, up to r²SCAN+rVV10, in VASP (404 atoms): 4,037 s on 32 vCPUs (AMD EPYC).", "single points on a crystal, up to PBE0, in VASP (404 atoms): 34,827 s on 32 vCPUs (Intel Xeon).", "rev-vdW-DF2 single point on a molecule in its crystal's shape, in VASP (101 atoms): 223 s on 32 vCPUs (AMD EPYC).", "a search of a molecule's shapes, with the learned potential OrbMol-v2 (101 atoms): 737 s on 8 vCPUs (AMD EPYC).", "rev-vdW-DF2 relaxation of a molecule in VASP, 2 runs (101 atoms): 1,496 to 2,221 s each on 32 vCPUs (AMD EPYC, Intel Xeon).", "single points on a molecule, up to r²SCAN+rVV10, in VASP (101 atoms): 962 s on 32 vCPUs (Intel Xeon).", "single points on a molecule, up to PBE0, in VASP (101 atoms): 1,783 s on 32 vCPUs (Intel Xeon)."]}